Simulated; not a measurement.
{"material": "amorphous SiO₂/largely crystalline HfO₂ with an oxide layer of 75% Sr and 25% Nb", "family": "dipole layers between amorphous silica and largely crystalline hafnia", "design": {"dopant": "Nb", "codopant": "Sr", "share": 75}, "added_cations_1e14_per_cm2": {"Nb": 1.81, "Sr": 5.44}, "method": "Learned potentials made this structure. NEP89 quenched the two films, and PET-MAD relaxed them, and then, with every mass set to 25 u, melted the middle of the stack at 5000 K, held it at 3200 K for 4.5 ps, cooled it to 1400 K in 9 ps and then to 100 K, and relaxed it. r²SCAN at 500 eV (PAW, Γ point, dipole correction) then relaxed it for up to 12 steps, towards 0.12 eV/Å. Atoms tagged 0 stayed where the potentials put them, and those tagged 2 moved as one body. The undoped stacks' and crystalline oxides' values were calculated beforehand in the DFT code, with the same PAW files. A threshold shift is the vacuum step of a blank, which is the same stack with a layer of HfO₂, less this stack's.", "check_against_measurements": "This method missed its check: for six elements, differences between mean shifts were 0.32 V off, where 0.25 was allowed and predicting no change gives 0.44. That supports a large change's direction, and not its size. The other quantities are unchecked. No measured shift was compared for Nb. Measured with Sr alone, in other stacks: the most negative of five caps of unknown dose (Kirsch et al., Applied Physics Letters, 2008), whose shifts were 0.25 to 0.6 V in size (Sivasubramani et al., VLSI Symposium 2007).", "limits": "There is no silicon channel, gate metal or fixed charge, and the layer was put at the interface by hand. The potentials have no explicit long-range electrostatics. PET-MAD's energies favour large dipoles more than r²SCAN's do, so it probably exaggerates differences between layers. The slab's free faces can set its gap. The melt's height is fixed by an assumed volume for each oxide, which the added thickness mostly repeats.", "note": "This is one small glass. Its step scatters from glass to glass by 0.6 to 1.2 V, depending on the layer, so only the mean of many is a prediction. A state's shares are as the DFT code divides it among the atoms, and another division would give other shares.", "zero_of_the_shifts": "The blank only adds HfO₂ to HfO₂, which should shift nothing, yet its vacuum step lies 0.26 ± 0.05 V from that of the stack with no layer, for an unknown cause. So the zero of these shifts is unsure by about that much, and those from the blank were mostly more negative than the measured ones.", "threshold_shift_of_all_cells_V": {"mean": -0.974, "standard_error": 0.083, "cells": 128, "mean_from_the_stack_with_no_layer": -0.709}, "r2SCAN": {"vacuum_step_hafnia_less_silica_eV": 0.098, "slab_gap_eV": 3.59, "highest_filled_state_shares": {"O": 0.95, "Si": 0.0, "Hf": 0.05, "Sr": 0.0, "Nb": 0.0}, "lowest_empty_state_shares": {"O": 0.32, "Si": 0.0, "Hf": 0.04, "Sr": 0.01, "Nb": 0.63}, "threshold_shift_V": -1.467, "largest_force_left_eV_per_angstrom": 0.531, "dopants": {"Nb": {"effective_coordination_number": 4.39, "oxygen_bond_angstrom": 1.939, "share_of_its_oxygens_on_Si": 0.09, "share_of_its_oxygens_on_Hf": 0.73}, "Sr": {"effective_coordination_number": 5.6, "oxygen_bond_angstrom": 2.55, "share_of_its_oxygens_on_Si": 0.46, "share_of_its_oxygens_on_Hf": 0.54}}, "Si_O_Si_bridges": 44, "oxygens_on_one_Si": 8, "O_O_bonds": 0}, "structure_from_the_learned_potentials": {"cell_angstrom": [10.5, 10.5, 29.0], "elements": "O O Si O O O O Si Si O O Si O O O Si O O Si Si Si O O Si O O O Si O O Si Si O O O O O Si Si O O O Si Si O O Si O O Si O O O O O O O O O Si O Si Si O O O O Si Si O O Si Hf O O O Hf Hf O O O Hf O Hf O Hf Hf O O Hf Hf O O O O Hf O O O O Hf Hf O Hf Hf O O O O O O O O O Hf Hf Hf Hf O O O O O Hf O O Hf O O O O Hf O O O Hf Hf O O O Hf O O O Sr Sr O Sr Nb O O O O O O O Sr O O Sr O Nb Sr", "tags": "1000101110101100011011011111001100111011010100010001010111100101000010001122121211112122222221222112121221121122111212221221111111121222112212211111111111111111111", "positions_angstrom": [[8.859, 3.474, 9.364], [0.514, 7.755, 7.87], [7.578, 5.099, 5.908], [5.448, 2.96, 7.262], [0.127, 7.975, 14.261], [6.96, 9.418, 5.691], [6.952, 7.432, 11.96], [9.218, 4.84, 10.245], [3.436, 0.044, 9.306], [1.35, 4.02, 5.324], [1.042, 9.958, 12.548], [0.034, 3.964, 6.308], [0.72, 2.562, 9.717], [2.871, 0.241, 10.798], [3.249, 5.728, 5.554], [6.077, 6.374, 8.162], [7.47, 6.648, 5.334], [8.03, 5.187, 11.21], [9.654, 2.046, 9.621], [3.808, 7.034, 6.318], [4.789, 5.327, 10.536], [5.651, 4.853, 11.864], [5.039, 7.69, 5.489], [7.52, 1.142, 11.724], [10.458, 4.435, 11.228], [7.431, 9.164, 10.025], [6.407, 1.07, 10.488], [3.607, 7.043, 12.748], [6.71, 7.757, 7.595], [0.316, 5.029, 7.5], [6.349, 10.253, 9.482], [10.257, 9.223, 13.288], [4.504, 6.445, 7.692], [2.979, 3.756, 7.395], [9.649, 6.16, 9.386], [3.184, 0.808, 13.233], [9.358, 8.603, 12.017], [4.164, 3.02, 8.219], [6.966, 5.814, 12.216], [7.356, 10.107, 12.364], [4.05, 3.232, 5.071], [1.637, 5.404, 9.507], [5.555, 2.891, 5.656], [7.81, 8.741, 11.572], [9.461, 0.794, 8.502], [3.743, 1.508, 8.628], [9.966, 0.881, 6.972], [4.825, 9.705, 9.462], [0.534, 10.145, 6.66], [2.902, 4.169, 5.804], [2.411, 9.718, 8.399], [5.938, 6.157, 9.725], [6.595, 4.036, 5.144], [3.74, 6.345, 11.212], [0.008, 2.388, 6.696], [6.965, 2.06, 12.877], [3.338, 8.643, 12.413], [2.428, 3.499, 11.468], [2.305, 6.38, 13.455], [0.559, 6.25, 8.51], [9.084, 4.483, 5.742], [2.662, 10.097, 12.323], [1.488, 8.949, 7.314], [4.462, 3.963, 9.605], [8.576, 0.774, 6.162], [6.12, 1.372, 5.481], [6.996, 5.216, 7.443], [7.029, 0.372, 6.417], [1.334, 4.012, 10.442], [2.605, 8.134, 6.428], [6.599, 0.377, 8.041], [6.583, 7.89, 5.97], [1.677, 9.042, 18.781], [2.951, 9.041, 20.313], [6.474, 5.539, 23.921], [1.556, 0.291, 22.115], [4.29, 3.711, 19.783], [2.666, 9.038, 22.397], [2.891, 3.662, 18.251], [9.332, 3.79, 21.916], [4.822, 6.901, 13.775], [6.923, 2.054, 18.351], [5.464, 2.026, 20.001], [9.594, 3.805, 19.756], [4.032, 2.041, 23.885], [0.807, 5.975, 14.683], [0.08, 0.288, 23.502], [4.085, 0.292, 21.921], [9.281, 2.041, 23.876], [2.669, 2.041, 22.406], [7.916, 5.538, 22.393], [9.279, 5.544, 23.872], [6.476, 9.034, 23.921], [5.655, 7.335, 18.214], [1.223, 2.039, 23.929], [5.331, 0.285, 23.506], [4.083, 3.788, 21.922], [2.862, 0.358, 18.34], [1.185, 1.994, 16.547], [6.802, 3.786, 22.114], [1.615, 5.59, 18.428], [5.33, 7.286, 23.499], [1.853, 5.787, 16.342], [5.33, 3.787, 23.507], [7.918, 2.038, 22.398], [8.162, 5.57, 20.25], [2.889, 5.563, 20.136], [1.553, 3.789, 22.115], [7.492, 1.984, 16.475], [5.421, 9.052, 20.119], [9.33, 7.288, 21.91], [6.802, 0.287, 22.111], [0.183, 5.59, 19.959], [5.717, 3.775, 18.257], [4.333, 0.372, 19.799], [0.078, 3.789, 23.504], [6.846, 9.016, 18.701], [2.666, 5.541, 22.399], [1.222, 5.541, 23.923], [9.334, 0.293, 21.914], [8.29, 10.431, 18.168], [4.08, 7.286, 21.915], [6.475, 2.035, 23.925], [4.304, 7.285, 19.805], [8.237, 1.979, 20.092], [8.152, 9.019, 20.287], [9.562, 0.231, 19.708], [2.995, 7.418, 18.233], [2.952, 2.05, 20.277], [0.275, 4.167, 14.287], [0.391, 10.432, 18.091], [0.078, 7.288, 23.496], [8.189, 7.35, 18.262], [1.549, 7.289, 22.104], [4.033, 9.037, 23.871], [7.916, 9.038, 22.391], [6.854, 5.523, 18.597], [7.45, 8.381, 15.509], [6.8, 7.288, 22.104], [1.224, 9.036, 23.921], [9.55, 7.288, 19.794], [9.282, 9.039, 23.866], [4.031, 5.541, 23.876], [5.414, 5.538, 20.027], [0.953, 2.184, 13.211], [9.715, 9.013, 16.452], [0.209, 9.019, 20.192], [9.492, 3.376, 16.204], [1.682, 2.06, 18.251], [7.482, 5.599, 13.718], [6.573, 5.641, 16.45], [0.409, 3.928, 18.147], [8.244, 3.92, 18.288], [5.752, 0.236, 18.202], [0.249, 1.981, 19.645], [9.412, 6.116, 15.823], [4.552, 2.381, 11.934], [0.458, 7.44, 18.194], [9.562, 10.367, 14.203], [7.145, 0.376, 14.811], [9.012, 1.443, 11.045], [7.697, 6.558, 15.345], [4.202, 6.543, 16.079]]}, "structure_after_r2SCAN": {"cell_angstrom": [10.5, 10.5, 29.0], "elements": "O O Si O O O O Si Si O O Si O O O Si O O Si Si Si O O Si O O O Si O O Si Si O O O O O Si Si O O O Si Si O O Si O O Si O O O O O O O O O Si O Si Si O O O O Si Si O O Si Hf O O O Hf Hf O O O Hf O Hf O Hf Hf O O Hf Hf O O O O Hf O O O O Hf Hf O Hf Hf O O O O O O O O O Hf Hf Hf Hf O O O O O Hf O O Hf O O O O Hf O O O Hf Hf O O O Hf O O O Sr Sr O Sr Nb O O O O O O O Sr O O Sr O Nb Sr", "tags": "1000101110101100011011011111001100111011010100010001010111100101000010001122121211112122222221222112121221121122111212221221111111121222112212211111111111111111111", "positions_angstrom": [[8.938, 3.438, 9.196], [0.514, 7.755, 7.87], [7.578, 5.099, 5.908], [5.448, 2.96, 7.262], [0.153, 8.086, 14.032], [6.96, 9.418, 5.691], [7.14, 7.291, 12.013], [9.201, 4.805, 10.09], [3.473, 0.026, 9.281], [1.35, 4.02, 5.324], [1.138, 9.982, 12.389], [0.034, 3.964, 6.308], [0.733, 2.544, 9.798], [3.069, 0.239, 10.825], [3.249, 5.728, 5.554], [6.077, 6.374, 8.162], [7.47, 6.648, 5.334], [7.873, 5.022, 10.885], [9.668, 2.026, 9.623], [3.808, 7.034, 6.318], [4.683, 5.347, 10.503], [5.555, 4.787, 11.769], [5.039, 7.69, 5.489], [7.458, 1.08, 11.682], [10.396, 4.502, 11.149], [7.36, 9.053, 9.99], [6.325, 0.963, 10.468], [3.728, 7.067, 12.82], [6.71, 7.757, 7.595], [0.316, 5.029, 7.5], [6.322, 10.175, 9.442], [10.296, 9.329, 13.082], [4.504, 6.445, 7.692], [2.979, 3.756, 7.395], [9.607, 6.175, 9.306], [3.232, 0.812, 13.314], [9.412, 8.703, 11.812], [4.164, 3.02, 8.219], [6.968, 5.615, 12.038], [7.319, 10.038, 12.328], [4.05, 3.232, 5.071], [1.63, 5.451, 9.509], [5.555, 2.891, 5.656], [7.825, 8.695, 11.526], [9.461, 0.794, 8.502], [3.743, 1.508, 8.628], [9.966, 0.881, 6.972], [4.815, 9.611, 9.314], [0.534, 10.145, 6.66], [2.902, 4.169, 5.804], [2.411, 9.718, 8.399], [5.847, 6.215, 9.726], [6.595, 4.036, 5.144], [3.746, 6.428, 11.266], [0.008, 2.388, 6.696], [6.859, 2.018, 12.795], [3.502, 8.684, 12.555], [2.507, 3.685, 11.421], [2.466, 6.449, 13.626], [0.559, 6.25, 8.51], [9.084, 4.483, 5.742], [2.768, 10.118, 12.345], [1.488, 8.949, 7.314], [4.432, 3.995, 9.546], [8.576, 0.774, 6.162], [6.12, 1.372, 5.481], [6.996, 5.216, 7.443], [7.029, 0.372, 6.417], [1.311, 4.039, 10.467], [2.605, 8.134, 6.428], [6.599, 0.377, 8.041], [6.583, 7.89, 5.97], [1.218, 9.193, 18.465], [2.487, 9.215, 19.982], [5.989, 5.701, 23.592], [1.07, 0.453, 21.786], [3.785, 3.923, 19.46], [2.181, 9.2, 22.068], [2.377, 3.852, 17.955], [8.846, 3.951, 21.588], [5.022, 6.852, 13.78], [6.395, 2.348, 18.043], [4.968, 2.25, 19.665], [9.102, 3.954, 19.438], [3.546, 2.203, 23.556], [0.581, 6.065, 14.402], [-0.406, 0.45, 23.173], [3.6, 0.454, 21.592], [8.795, 2.203, 23.547], [2.184, 2.203, 22.077], [7.431, 5.7, 22.064], [8.794, 5.706, 23.543], [5.99, 9.196, 23.592], [5.183, 7.492, 17.866], [0.738, 2.201, 23.6], [4.845, 0.447, 23.177], [3.597, 3.95, 21.593], [2.448, 0.515, 18.006], [0.843, 2.156, 16.224], [6.316, 3.948, 21.785], [1.12, 5.699, 18.19], [4.844, 7.448, 23.17], [1.362, 5.906, 16.142], [4.844, 3.949, 23.178], [7.432, 2.2, 22.07], [7.696, 5.724, 19.942], [2.422, 5.712, 19.846], [1.067, 3.951, 21.787], [7.033, 2.224, 16.197], [4.957, 9.222, 19.768], [8.844, 7.45, 21.581], [6.317, 0.449, 21.783], [-0.295, 5.722, 19.692], [5.165, 4.027, 17.875], [3.894, 0.544, 19.47], [-0.408, 3.951, 23.176], [6.397, 9.166, 18.353], [2.181, 5.702, 22.07], [0.736, 5.703, 23.594], [8.848, 0.454, 21.585], [7.916, 10.397, 17.708], [3.595, 7.448, 21.586], [5.989, 2.197, 23.596], [3.841, 7.469, 19.495], [7.742, 2.104, 19.699], [7.673, 9.213, 19.952], [9.066, 0.359, 19.327], [2.522, 7.544, 17.94], [2.45, 2.21, 19.909], [0.074, 4.247, 14.079], [-0.013, 10.632, 17.769], [-0.408, 7.45, 23.168], [7.722, 7.474, 18.005], [1.063, 7.451, 21.776], [3.547, 9.199, 23.543], [7.431, 9.2, 22.062], [6.406, 5.743, 18.307], [7.063, 8.554, 15.1], [6.315, 7.45, 21.775], [0.738, 9.198, 23.592], [9.091, 7.443, 19.504], [8.796, 9.201, 23.538], [3.545, 5.703, 23.548], [4.951, 5.729, 19.721], [0.896, 1.937, 13.817], [9.31, 8.921, 16.139], [-0.26, 9.194, 19.856], [8.844, 3.804, 15.811], [1.202, 2.168, 17.981], [7.401, 5.193, 13.499], [6.278, 5.798, 16.141], [-0.129, 4.082, 17.815], [7.721, 4.114, 17.997], [5.353, 0.442, 17.897], [-0.242, 2.128, 19.331], [8.91, 6.455, 15.24], [4.484, 2.403, 11.905], [-0.015, 7.57, 17.918], [9.624, 10.499, 13.974], [6.732, 0.47, 14.752], [8.915, 1.434, 10.981], [7.114, 6.714, 14.791], [3.78, 6.389, 15.949]]}, "run_times": ["melt and quench of 2 cells with the learned potential PET-MAD, 64 runs (163 atoms): 3,030 to 8,620 s each on 4 vCPUs (AMD EPYC, Intel Xeon).", "r²SCAN relaxation, 128 runs (163 atoms): 146 to 1,236 s each on 16 vCPUs (AMD EPYC, Intel Xeon).", "HSE06 single point, 4 runs (163 atoms): 432 to 804 s each on 16 vCPUs (AMD EPYC)."]}